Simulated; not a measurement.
{"formula": "Y2CoIrB2N2", "space_group": "P-4m2", "property": "Mössbauer parameters", "of": {"nucleus": "193Ir"}, "method": {"name": "r²SCAN", "program": "dft", "known_error": "These runs use the DFT code's usual PAW data, as the ground state did."}, "notes": ["The hyperfine field rests on the calculated magnetic order, leaves out its orbital and dipolar parts, which can be as large, and isn't given as a value. It has hardly been tested at this nucleus, and may be several times off.", "Spin–orbit coupling is left out, which can move the gradients at and beside Ir. In our tests it moved some heavy elements' by next to nothing, and Bi's in Bi₂Se₃ by over half.", "The gradients are those of the magnetic state, whose order, uneven filling of the orbitals or slight distortion can give a site a gradient or an asymmetry that the structure's symmetry forbids."], "caution": "The crystal's structure or ground state is in some doubt; see the notes after the results.", "structure": {"cell": {"a": 3.566, "c": 7.551}, "sites": [["Y", "2g", 0, 0.5, 0.3367], ["Co", "1a", 0, 0, 0], ["Ir", "1b", 0.5, 0.5, 0], ["B", "2g", 0, 0.5, 0.8441], ["N", "2g", 0, 0.5, 0.6445]], "relaxed_in": "r²SCAN", "starting_structure": "a calculated one from the Open Quantum Materials Database"}, "values": {"sites": {"Ir": {"isomer_shift_mm_per_s": 1.38, "quadrupole_splitting_mm_per_s": 4.21, "Vzz_1e21_V_per_m2": 27.3, "asymmetry": 0, "Vzz_axis": "along c", "contact_hyperfine_field_T": null}}}, "ground_state": {"method": "r²SCAN", "program": "dft", "energy_above_hull_meV_per_atom": 0, "magnetic_order": "ferromagnetic", "kind_of_order_is_decided_in_this_method": false}, "notes_on_the_results": {"notes": ["The parameters are for atoms at rest. Velocities are for the γ ray of 73 keV. The splitting has the sign of eQVzz, for the ground level's tabulated quadrupole moment Q of +751 mb (Stone, IAEA, INDC(NDS)-0833, 2021).", "At Ir the calculation gives a contact hyperfine field of −3.0 T, counted as positive along the crystal's net spin moment.", "By Löwdin's projections in the DFT code, Ir's d orbitals hold 7.86 electrons, and dxy + dx²−y² − (dxz + dyz)/2 − dz² is −0.12, with z along the axis of Vzz. These counts move charge from anions to cations, so they compare only between sites with like neighbours, and to about 0.03 electron. A positive imbalance makes Vzz more positive, but uneven p orbitals, which aren't counted, often outweigh it.", "The isomer shift is against Ir metal, from the density at the nucleus by a straight line that is fitted to the measured shifts of 7 sites. So few sites make the known error itself unsure, and five of them are complex ions, which we calculated in salts of our own choice.", "The remaining notes are on the crystal's structure and ground state.", "The magnetic order is undecided, since the lowest states are too close to rank with confidence. DFT often gives a metal weak moments that the real one lacks, so this one's may not be real."]}, "run_times": {"this_property": ["r²SCAN single point with electric field gradients (8 atoms, 4,046 k-points, spin-polarised): 6.7 min on 4 vCPUs (Intel Xeon).", "r²SCAN single point with electric field gradients on a coarser k-mesh as a check (8 atoms, 1,960 k-points, spin-polarised): 3.1 min on 4 vCPUs (Intel Xeon).", "r²SCAN single point (8 atoms, 968 k-points, spin-polarised): 1.9 min on 4 vCPUs (AMD EPYC).", "Together these used 46 vCPU-minutes."]}}